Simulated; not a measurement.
{"formula": "YRh5P2", "space_group": "Immm", "property": "electric field gradients and quadrupole couplings", "method": {"name": "r²SCAN", "program": "dft", "known_error": "In our tests on 74 crystals, 83 quadrupole couplings of various elements lay typically 10% from the measured ones, and within 25% four times in five, though small ones can be far off."}, "notes": ["The gradients are for atoms at rest. Vzz is the tensor's principal value of largest size. A site's number counts its element's sites in the structure's order."], "caution": "Some of these results are doubtful; see the notes after them.", "values": {"sites": {"Y": {"Vzz_1e21_V_per_m2": 5.76, "asymmetry": 0.13}, "Rh1": {"Vzz_1e21_V_per_m2": -4.54, "asymmetry": 0.91}, "Rh2": {"Vzz_1e21_V_per_m2": -1.76, "asymmetry": 0.38}, "P": {"Vzz_1e21_V_per_m2": 5.03, "asymmetry": 0.22, "Vzz_axis": "along a"}}}, "structure": {"cell": {"a": 3.868, "b": 6.702, "c": 9.361}, "sites": [["Y", "2a", 0, 0, 0], ["Rh", "2d", 0.5, 0, 0.5], ["Rh", "8l", 0, 0.2025, 0.3508], ["P", "4j", 0.5, 0, 0.257]], "relaxed_in": "r²SCAN", "starting_structure": "a calculated one from the Alexandria database"}, "ground_state": {"method": "r²SCAN", "program": "dft", "energy_above_hull_meV_per_atom": 29, "magnetic_order": "none"}, "notes_on_the_results": {"notes": ["By Löwdin's projections, P's p orbital along the axis of Vzz holds 1.11 electrons, and the two across it 1.19 each on average. These counts move charge from anions to cations, so they compare only between sites with like neighbours, and to about 0.03 electron. In our tests an imbalance of under 0.2 electron followed the gradient poorly.", "At Y, Rh1 and Rh2, a coarser mesh of k-points may change the gradient by up to a quarter, or by 0.04 × 10²¹ V/m² where it is small.", "Where the asymmetry is near 1, Vzz's sign and axis say little."]}, "run_times": {"this_property": ["r²SCAN single point with electric field gradients, 2 runs (8 atoms): 12 s (1,728 k-points) and 20 s (3,456 k-points) on 16 vCPUs (AMD EPYC).", "r²SCAN single point (8 atoms, 864 k-points): 24 s on 4 vCPUs (AMD EPYC).", "Together these used 10 vCPU-minutes."]}}